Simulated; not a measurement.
{"formula": "Co5Ir", "space_group": "Amm2", "property": "magnetic moments under pressure", "method": {"name": "r²SCAN, from cells of slightly less and more volume with the shape and atoms relaxed, at 0 K", "program": "dft", "known_error": "In our tests of r²SCAN on three strongly magnetic metals, the net moment's fall with pressure was within 12% of the measured one in two of them, but three times too small in YFe₂, and in 29 crystals whose d ln m/d ln V was 1 or more, another meta-GGA found no magnetic order in half, and typically differed by a factor of two in the rest."}, "notes": ["The values leave out spin–orbit coupling.", "The remaining notes are on the crystal's structure and ground state.", "r²SCAN puts the magnetic metals Cr, Fe and Co too low in energy beside many of their compounds, so one that has been made can seem unstable, most of all where that element is among its competing phases.", "r²SCAN can give a metal moments that are too large, or that the real one lacks, and can choose the wrong order."], "caution": "Some of these results are doubtful; see the notes after them.", "structure": {"cell": {"a": 4.085, "b": 2.585, "c": 12.999}, "sites": [["Co", "2a", 0, 0, 0], ["Co", "2a", 0, 0, 0.3243], ["Co", "2a", 0, 0, 0.6624], ["Co", "2b", 0.5, 0, 0.2073], ["Co", "2b", 0.5, 0, 0.5503], ["Ir", "2b", 0.5, 0, 0.8796]], "relaxed_in": "r²SCAN", "starting_structure": "a calculated one from the Alexandria database"}, "values": {"log_moment_slope_with_log_volume": null, "hydrostatic_bulk_modulus_GPa": null}, "ground_state": {"method": "r²SCAN", "program": "dft", "energy_above_hull_meV_per_atom": 37, "magnetic_order": "ferromagnetic"}, "notes_on_the_results": {"notes": ["Under pressure the cell's shape doesn't follow smoothly, so the numbers that follow may be far off, and don't count as results. With 2% less and more volume (steps of 0.02 in ln V), and the shape and atoms relaxed, in the same magnetic order, the pressure changes by +5.02 and −4.45 GPa, which is a bulk modulus of 237 GPa. Each 1% of volume changes a by 0.34%, b by 0.40% and c by 0.27%. The integral of the spin density's size, which is 1.86 μB per atom, changes by −1.41% when squeezed and by +1.51% when stretched, so d ln m/d ln V is 0.73. The net moment changes by −0.120 and +0.138 μB per formula unit.", "The remaining notes are on the crystal's structure and ground state.", "Another structure of this formula, one from Alexandria in space group P-62m, lies 19 meV per atom below the crystal."]}, "run_times": {"this_property": ["r²SCAN relaxation in a fixed cell, 8 runs (6 atoms, 1,260 k-points, spin-polarised): from 30 s (2 steps) to 48 s (4 steps) on 16 vCPUs (AMD EPYC), summing to 5.0 min."]}}